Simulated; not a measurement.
{"material": "amorphous Ta₇₄Al₁₆Zr₁₀ oxide", "nominal_atomic_percent": {"Al": 4.86, "O": 69.6, "Ta": 22.49, "Zr": 3.04}, "how_its_cells_were_made": "The learned potential PET-MAD-S 1.6 cooled 6 melts of about 102 atoms (starting temperature 4100 to 4500 K) at 91 to 99 K/ps, with its pressure corrected to DFT's, to 45% of their starting temperature, and then to 300 K in a few ps. VASP, in r²SCAN+rVV10 without spin, then relaxed each glass's atoms and volume at 0 K. Springs kept the hot anions from pairing. So fast a quench leaves more disorder than a real glass has, and the composition may really crystallise or unmix.", "cell": "Number 1 of 6. One cell's values scatter about the glass's.", "atoms_in_the_cell": {"Al": 5, "O": 71, "Ta": 23, "Zr": 3}, "structure": {"method": "A learned potential's quench, last relaxed in r²SCAN+rVV10 by our DFT code.", "cubic_cell_side_angstrom": 11.074, "positions_angstrom": {"Al": [[8.47, 3.88, 5.64], [9.12, 4.43, 2.53], [2.0, 8.36, 3.67], [6.34, 1.98, 5.58], [0.15, 2.94, 7.06]], "O": [[8.98, 5.54, 5.99], [5.35, 6.2, 4.64], [9.48, 3.02, 6.85], [3.77, 8.7, 3.78], [4.06, 6.26, 10.38], [10.2, 8.2, 0.77], [11.07, 1.46, 8.11], [8.52, 1.31, 2.09], [6.71, 3.69, 5.31], [6.36, 8.63, 4.85], [9.12, 9.96, 4.26], [8.67, 7.25, 3.98], [10.92, 1.39, 0.19], [2.51, 4.16, 9.82], [3.15, 10.09, 8.6], [0.47, 9.97, 7.51], [5.3, 4.0, 9.47], [7.87, 5.18, 8.42], [10.49, 5.36, 3.22], [2.0, 6.53, 8.41], [6.9, 6.27, 10.9], [7.86, 3.58, 0.04], [9.15, 3.25, 4.12], [10.07, 7.92, 6.26], [0.94, 5.93, 0.06], [6.13, 10.52, 8.0], [2.56, 0.95, 7.0], [6.67, 10.23, 2.6], [2.23, 0.86, 1.36], [9.96, 0.49, 5.93], [7.52, 7.88, 7.23], [2.23, 6.88, 2.23], [1.06, 2.65, 5.62], [9.27, 5.88, 1.1], [4.18, 3.4, 4.08], [4.26, 10.3, 0.35], [10.56, 3.85, 9.83], [10.17, 3.32, 1.56], [3.28, 4.19, 6.29], [4.66, 1.48, 8.74], [5.53, 8.28, 9.13], [4.02, 6.96, 7.07], [5.02, 8.09, 1.37], [0.01, 1.07, 3.24], [0.26, 7.69, 3.63], [1.15, 9.61, 4.88], [4.75, 1.41, 5.98], [4.13, 2.52, 0.55], [1.1, 10.34, 10.28], [7.54, 8.17, 1.79], [10.52, 6.21, 8.54], [7.47, 4.93, 2.95], [1.69, 9.37, 2.14], [8.64, 7.66, 9.4], [4.68, 5.38, 2.1], [7.12, 1.15, 4.24], [1.99, 3.32, 2.12], [2.65, 1.47, 3.93], [1.08, 4.27, 7.67], [6.43, 0.52, 0.52], [8.7, 1.63, 9.47], [4.32, 9.57, 6.3], [2.62, 7.09, 5.12], [2.74, 8.26, 10.94], [8.72, 10.3, 8.05], [5.84, 2.95, 2.35], [4.71, 0.72, 2.65], [7.38, 9.28, 10.65], [0.67, 5.77, 5.72], [7.41, 1.53, 6.89], [2.26, 1.58, 9.64]], "Ta": [[3.75, 2.3, 2.48], [0.93, 5.16, 9.42], [1.46, 0.18, 8.65], [10.73, 9.73, 5.86], [2.4, 5.8, 6.59], [8.52, 7.46, 0.32], [4.41, 0.03, 7.44], [4.51, 7.95, 5.28], [3.79, 2.74, 9.86], [10.34, 6.51, 4.73], [7.73, 8.81, 3.67], [6.91, 4.71, 9.97], [8.96, 6.63, 7.69], [2.38, 10.06, 0.61], [0.73, 1.97, 1.81], [7.2, 9.09, 8.64], [6.02, 9.72, 0.86], [2.89, 2.34, 5.53], [3.78, 6.76, 1.1], [5.74, 4.72, 3.6], [9.0, 1.06, 7.69], [9.6, 2.65, 10.82], [6.61, 1.22, 2.26]], "Zr": [[0.16, 6.74, 1.68], [3.64, 7.76, 9.09], [9.25, 1.19, 3.99]]}}, "density": {"method": "The volume that VASP's r²SCAN+rVV10 gave after the learned potential's quench.", "known_error": "It was 4% from the measured density (root mean square) in 45 oxide glasses and dense films.", "g_per_cm3": 6.98}, "thermal_conductivity": {"method": "Calculated by the harmonic theory of Allen and Feldman, in r²SCAN+rVV10 without spin, by our plane-wave PAW DFT code. That relaxed the cell's atoms again at its volume, to 0.003 eV/Å, and found its force constants by perturbation theory, at 500 eV and Γ. They were interpolated to 4×4×4 wavevectors, with the long-ranged forces of the Born charges. A mode's diffusivity sums its couplings to the others by the heat flux, and we gave that sum's delta function a Gaussian's standard deviation of 1.1 meV, which is four spacings of the lower half of the modes. The modes have Bose–Einstein statistics, and the structure is frozen at every temperature. Anharmonicity, the long free paths of sound waves, any electrons' heat and a film's interfaces are left out.", "known_error": "It usually reads low, and it failed its check on films. For about 55 bulk oxide glasses at room temperature, it gave a median 0.8 of the measured value, and 0.65 to 1.1 for eight in ten. About a quarter of those were measured as diffusivities, which we multiplied by our own heat capacities. For 19 oxide and nitride films the median was 0.8 too, but that range was 0.5 to 1.6, and it predicted the changes between one laboratory's films no better than assuming none. In–Zn and In–Ga–Zn oxides read 0.45 to 0.75, and no oxide of Hf or Zr could be checked. Other temperatures are nearly unchecked, and the cold values can be much lower still, as Si₃N₄'s was at 100 K.", "at_300_k_w_per_m_k": 0.737, "along_x_y_and_z_at_300_k_w_per_m_k": [0.76, 0.683, 0.768], "by_temperature_w_per_m_k": {"100 K": 0.372, "150 K": 0.509, "200 K": 0.609, "250 K": 0.682, "300 K": 0.737, "400 K": 0.81, "500 K": 0.853, "600 K": 0.879}}, "dielectric_response": {"method": "Perturbation theory in r²SCAN+rVV10 by our DFT code, on a shifted 2×2×2 mesh, with the ions' part from the harmonic modes at Γ. One soft mode can dominate that part in a cell.", "known_error": "These weren't themselves checked against measurements. In 356 oxide cells both constants were a median 2% above those of a method in VASP, whose static constant erred by about 25% against measured oxides. That one was 1.6 to 1.8 times too high for five of nine films with much La or Zr, and only 0.4 to 0.6 of the four highest measured constants, those of Nb₂O₅, SrTa₂O₆, LaLuO₃ and a bismuth borate.", "electronic_dielectric_constant": 4.15, "static_dielectric_constant": 19.2, "mean_born_charges_e": {"Al": 3.31, "O": -2.43, "Ta": 6.07, "Zr": 5.34}}, "run_times": ["r²SCAN+rVV10 relaxation, perturbation theory with a field and Allen–Feldman sums in our DFT code (102 atoms): 517 s on 16 vCPUs (AMD EPYC)."]}